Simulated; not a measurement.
{"formula": "Sc5Sn", "space_group": "Cmmm", "property": "a calculation that gave no result", "of": {"calculation": "magnetocrystalline anisotropy", "settings": {"functional": "r2SCAN", "self-consistent": false}}, "method": {"name": "magnetocrystalline anisotropy, for the crystal as relaxed in r²SCAN", "program": "dft"}, "notes": ["The remaining notes are on the crystal's structure and ground state.", "r²SCAN can give a metal moments that are too large, or that the real one lacks, and can choose the wrong order."], "caution": "The crystal's structure or ground state is in some doubt; see the notes after the results.", "structure": {"cell": {"a": 4.477, "b": 14.162, "c": 4.481}, "sites": [["Sc", "2a", 0, 0, 0], ["Sc", "4i", 0, 0.3328, 0], ["Sc", "4j", 0, 0.1602, 0.5], ["Sn", "2c", 0.5, 0, 0.5]], "relaxed_in": "r²SCAN", "starting_structure": "a calculated one from the Alexandria database"}, "ground_state": {"method": "r²SCAN", "program": "dft", "energy_above_hull_meV_per_atom": 39, "magnetic_order": "ferromagnetic", "kind_of_order_is_decided_in_this_method": false}, "notes_on_the_results": {"notes": ["The anisotropy is not settled, since the spins' response to spin–orbit coupling could not be solved.", "The remaining notes are on the crystal's structure and ground state.", "The magnetic order is undecided, since the lowest states are too close to rank with confidence."]}, "run_times": {"this_calculation": ["r²SCAN single point with force-theorem magnetic anisotropy, stopped by an error (6 atoms, 288 k-points, spin-polarised): 22 s on 16 vCPUs (AMD EPYC)."]}}